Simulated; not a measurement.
{"material": "amorphous SiO₂/largely crystalline HfO₂ with an oxide layer of 50% Li and 50% Mg", "family": "dipole layers between amorphous silica and largely crystalline hafnia", "design": {"dopant": "Li", "codopant": "Mg", "share": 50}, "added_cations_1e14_per_cm2": {"Li": 3.63, "Mg": 3.63}, "method": "Learned potentials made this structure. NEP89 quenched the two films, and PET-MAD relaxed them, and then, with every mass set to 25 u, melted the middle of the stack at 5000 K, held it at 3200 K for 4.5 ps, cooled it to 1400 K in 9 ps and then to 100 K, and relaxed it. r²SCAN at 500 eV (PAW, Γ point, dipole correction) then relaxed it for up to 12 steps, towards 0.12 eV/Å. Atoms tagged 0 stayed where the potentials put them, and those tagged 2 moved as one body. The undoped stacks' and crystalline oxides' values were calculated beforehand in the DFT code, with the same PAW files. A threshold shift is the vacuum step of a blank, which is the same stack with a layer of HfO₂, less this stack's.", "check_against_measurements": "This method missed its check: for six elements, differences between mean shifts were 0.32 V off, where 0.25 was allowed and predicting no change gives 0.44. That supports a large change's direction, and not its size. The other quantities are unchecked. No measured shift was compared for Li.", "limits": "There is no silicon channel, gate metal or fixed charge, and the layer was put at the interface by hand. The potentials have no explicit long-range electrostatics. PET-MAD's energies favour large dipoles more than r²SCAN's do, so it probably exaggerates differences between layers. The slab's free faces can set its gap. The melt's height is fixed by an assumed volume for each oxide, which the added thickness mostly repeats.", "note": "This is one small glass. Its step scatters from glass to glass by 0.6 to 1.2 V, depending on the layer, so only the mean of many is a prediction. A state's shares are as the DFT code divides it among the atoms, and another division would give other shares.", "zero_of_the_shifts": "The blank only adds HfO₂ to HfO₂, which should shift nothing, yet its vacuum step lies 0.26 ± 0.05 V from that of the stack with no layer, for an unknown cause. So the zero of these shifts is unsure by about that much, and those from the blank were mostly more negative than the measured ones.", "threshold_shift_of_all_cells_V": {"mean": -0.678, "standard_error": 0.085, "cells": 128, "mean_from_the_stack_with_no_layer": -0.414}, "r2SCAN": {"vacuum_step_hafnia_less_silica_eV": -0.394, "slab_gap_eV": 4.484, "highest_filled_state_shares": {"O": 0.95, "Si": 0.0, "Hf": 0.05, "Li": 0.0, "Mg": 0.0}, "lowest_empty_state_shares": {"O": 0.4, "Si": 0.0, "Hf": 0.6, "Li": 0.0, "Mg": 0.0}, "threshold_shift_V": -1.512, "largest_force_left_eV_per_angstrom": 0.108, "dopants": {"Li": {"effective_coordination_number": 2.88, "oxygen_bond_angstrom": 1.925, "share_of_its_oxygens_on_Si": 0.9, "share_of_its_oxygens_on_Hf": 0.3}, "Mg": {"effective_coordination_number": 4.47, "oxygen_bond_angstrom": 2.038, "share_of_its_oxygens_on_Si": 0.29, "share_of_its_oxygens_on_Hf": 0.82}}, "Si_O_Si_bridges": 41, "oxygens_on_one_Si": 14, "O_O_bonds": 0}, "structure_from_the_learned_potentials": {"cell_angstrom": [10.5, 10.5, 28.0], "elements": "O O O O O Si O Si O O O O Si O Si O Si O Si O O O O Si O Si Si Si O Si O O O Si O Si Si O Si Si O O Si O O Si O Si O O O O O O O Si Si O O O O Si O O O O O O Si O O Si O Hf O O O O Hf Hf O O Hf O O Hf O O Hf O Hf O O O O O Hf O Hf O O O O O O O Hf O O O Hf Hf Hf O O Hf O Hf Hf O O O Hf Hf Hf O O O O O O Hf Hf Hf O O Hf O O O O O O Hf O O Li O O Mg O Mg Li Li Li O Mg Mg", "tags": "00010111010101100110000000010110111000000010110111001100010111111011110112222121121122112121222212112222122121122112121222111122211211121111121211111111111111", "positions_angstrom": [[1.98, 3.914, 8.047], [7.871, 2.614, 8.164], [5.545, 5.747, 6.668], [4.818, 7.978, 10.444], [4.013, 0.08, 6.088], [3.032, 5.088, 13.867], [3.456, 5.783, 9.598], [4.974, 7.379, 13.35], [9.98, 6.447, 5.287], [0.489, 8.118, 12.994], [4.756, 4.007, 8.436], [5.837, 5.312, 10.521], [0.583, 4.335, 8.776], [8.549, 7.412, 14.514], [5.471, 0.707, 13.879], [0.914, 9.46, 9.026], [7.845, 2.907, 6.549], [10.471, 1.971, 12.2], [2.446, 9.877, 9.339], [8.814, 4.104, 6.028], [8.344, 1.584, 5.714], [6.611, 7.559, 8.346], [1.002, 4.284, 5.633], [5.262, 9.753, 6.704], [1.362, 9.98, 6.512], [8.335, 0.04, 6.236], [10.143, 5.045, 6.127], [8.102, 7.408, 12.967], [5.351, 8.254, 6.081], [6.82, 3.36, 13.987], [1.768, 10.236, 15.159], [2.798, 0.661, 8.34], [6.149, 10.062, 12.911], [7.368, 9.986, 11.81], [5.93, 3.601, 12.629], [9.176, 7.733, 5.925], [5.084, 4.227, 6.867], [10.095, 8.07, 7.222], [2.203, 3.553, 6.458], [0.196, 9.522, 7.577], [6.27, 3.27, 6.299], [4.989, 9.603, 8.291], [4.433, 3.016, 12.355], [9.394, 0.018, 7.491], [8.359, 3.12, 10.873], [4.586, 4.637, 9.898], [2.123, 1.965, 6.153], [3.341, 7.305, 10.033], [6.785, 9.582, 10.315], [4.47, 1.392, 12.727], [6.756, 10.362, 6.576], [8.835, 9.25, 5.307], [2.969, 8.367, 8.876], [8.041, 0.913, 11.918], [10.26, 2.956, 8.949], [2.582, 0.539, 6.741], [6.294, 7.138, 6.798], [2.639, 10.272, 10.875], [7.734, 7.048, 6.117], [2.21, 7.36, 11.178], [8.349, 4.962, 9.293], [8.949, 2.253, 12.175], [8.343, 3.204, 13.416], [8.912, 6.264, 12.096], [8.395, 8.838, 12.248], [10.331, 5.324, 7.729], [4.01, 3.386, 10.845], [0.629, 5.19, 10.176], [8.696, 3.405, 9.301], [3.922, 8.652, 13.238], [3.7, 4.014, 6.05], [5.834, 8.659, 9.354], [5.428, 9.801, 18.424], [1.828, 7.251, 21.186], [5.326, 0.568, 22.713], [0.078, 0.881, 20.887], [5.324, 3.375, 22.651], [6.478, 7.184, 12.728], [8.829, 2.001, 21.181], [5.258, 0.953, 17.376], [4.823, 0.054, 15.205], [1.826, 0.568, 22.708], [3.561, 8.815, 15.459], [1.762, 4.61, 18.034], [5.329, 8.628, 22.659], [5.329, 7.252, 21.19], [5.052, 2.11, 19.006], [3.245, 9.916, 17.267], [3.579, 9.917, 22.285], [5.234, 7.499, 14.966], [0.079, 9.919, 22.283], [6.409, 4.488, 15.058], [3.577, 0.882, 20.893], [8.828, 5.816, 22.711], [5.323, 5.814, 22.713], [7.082, 8.66, 20.708], [3.502, 3.455, 18.489], [0.077, 6.134, 20.891], [1.756, 0.906, 16.978], [3.896, 7.32, 16.999], [1.826, 5.815, 22.706], [3.577, 6.135, 20.891], [1.824, 3.375, 22.646], [7.077, 6.136, 20.898], [1.528, 5.405, 13.348], [3.571, 3.405, 20.696], [0.075, 4.664, 22.275], [9.155, 1.888, 19.004], [0.077, 8.655, 20.705], [8.514, 7.12, 19.066], [0.034, 3.396, 18.492], [3.574, 4.665, 22.277], [5.326, 2.001, 21.184], [7.139, 1.236, 16.996], [8.876, 4.533, 18.285], [7.079, 9.918, 22.289], [5.181, 4.744, 17.946], [1.826, 2.0, 21.177], [9.026, 0.716, 17.348], [1.831, 8.626, 22.655], [8.826, 3.377, 22.65], [0.072, 3.406, 20.692], [8.542, 7.942, 16.489], [5.228, 5.733, 16.185], [0.622, 6.348, 11.915], [0.45, 10.267, 17.863], [7.076, 3.409, 20.698], [7.078, 0.886, 20.9], [8.829, 8.627, 22.663], [1.923, 7.605, 18.929], [0.098, 2.161, 16.811], [7.076, 4.666, 22.282], [7.295, 5.544, 18.732], [0.421, 8.754, 14.866], [1.999, 7.612, 15.343], [8.832, 0.569, 22.71], [3.82, 8.459, 18.641], [9.278, 9.739, 15.605], [3.369, 5.194, 15.449], [8.39, 9.372, 17.932], [10.406, 7.508, 16.765], [3.586, 8.659, 20.703], [5.455, 7.284, 19.163], [8.829, 7.254, 21.191], [1.84, 2.144, 18.968], [3.35, 3.566, 13.403], [9.035, 6.447, 8.621], [6.408, 1.864, 14.471], [4.118, 6.03, 13.058], [1.879, 6.447, 17.088], [7.009, 6.594, 16.987], [0.122, 8.523, 18.676], [2.146, 8.867, 12.233], [1.441, 1.273, 11.531], [4.247, 10.05, 11.835], [3.513, 2.162, 16.918], [6.904, 8.668, 18.872], [7.562, 5.041, 11.127]]}, "structure_after_r2SCAN": {"cell_angstrom": [10.5, 10.5, 28.0], "elements": "O O O O O Si O Si O O O O Si O Si O Si O Si O O O O Si O Si Si Si O Si O O O Si O Si Si O Si Si O O Si O O Si O Si O O O O O O O Si Si O O O O Si O O O O O O Si O O Si O Hf O O O O Hf Hf O O Hf O O Hf O O Hf O Hf O O O O O Hf O Hf O O O O O O O Hf O O O Hf Hf Hf O O Hf O Hf Hf O O O Hf Hf Hf O O O O O O Hf Hf Hf O O Hf O O O O O O Hf O O Li O O Mg O Mg Li Li Li O Mg Mg", "tags": "00010111010101100110000000010110111000000010110111001100010111111011110112222121121122112121222212112222122121122112121222111122211211121111121211111111111111", "positions_angstrom": [[1.98, 3.914, 8.047], [7.871, 2.614, 8.164], [5.545, 5.747, 6.668], [4.814, 7.965, 10.416], [4.013, 0.08, 6.088], [3.128, 4.76, 13.803], [3.483, 5.714, 9.672], [5.098, 7.022, 13.265], [9.98, 6.447, 5.287], [0.552, 7.884, 13.052], [4.756, 4.007, 8.436], [5.858, 5.185, 10.56], [0.583, 4.335, 8.776], [8.544, 7.074, 14.435], [5.575, 0.409, 13.81], [0.914, 9.46, 9.026], [7.845, 2.907, 6.549], [10.615, 1.904, 12.034], [2.47, 9.827, 9.31], [8.814, 4.104, 6.028], [8.344, 1.584, 5.714], [6.611, 7.559, 8.346], [1.002, 4.284, 5.633], [5.262, 9.753, 6.704], [1.362, 9.98, 6.512], [8.335, 0.04, 6.236], [10.143, 5.045, 6.127], [8.192, 7.162, 12.885], [5.351, 8.254, 6.081], [6.94, 3.04, 13.912], [2.008, 9.862, 15.055], [2.798, 0.661, 8.34], [6.298, 9.805, 12.844], [7.507, 9.787, 11.75], [6.043, 3.294, 12.556], [9.176, 7.733, 5.925], [5.084, 4.227, 6.867], [10.095, 8.07, 7.222], [2.203, 3.553, 6.458], [0.196, 9.522, 7.577], [6.27, 3.27, 6.299], [4.989, 9.603, 8.291], [4.537, 2.732, 12.283], [9.394, 0.018, 7.491], [8.376, 2.958, 10.852], [4.599, 4.539, 9.931], [2.123, 1.965, 6.153], [3.338, 7.256, 10.022], [6.866, 9.502, 10.255], [4.592, 1.103, 12.645], [6.756, 10.362, 6.576], [8.835, 9.25, 5.307], [2.956, 8.294, 8.832], [8.248, 0.676, 11.867], [10.26, 2.956, 8.949], [2.582, 0.539, 6.741], [6.294, 7.138, 6.798], [2.731, 10.166, 10.847], [7.734, 7.048, 6.117], [2.213, 7.311, 11.166], [8.37, 4.914, 9.352], [9.076, 2.072, 12.085], [8.468, 2.924, 13.381], [9.042, 6.036, 12.046], [8.484, 8.575, 12.132], [10.331, 5.324, 7.729], [4.079, 3.208, 10.807], [0.675, 5.163, 10.16], [8.707, 3.361, 9.311], [4.077, 8.314, 13.176], [3.7, 4.014, 6.05], [5.841, 8.644, 9.333], [5.651, 9.237, 18.278], [2.011, 6.645, 21.079], [5.509, -0.038, 22.607], [0.261, 0.275, 20.78], [5.508, 2.769, 22.545], [6.588, 6.869, 12.592], [9.012, 1.395, 21.074], [5.438, 0.419, 17.283], [4.966, -0.313, 15.115], [2.009, -0.038, 22.602], [3.744, 8.412, 15.386], [1.946, 4.053, 17.96], [5.512, 8.022, 22.553], [5.512, 6.646, 21.084], [5.236, 1.554, 18.913], [3.442, 9.456, 17.212], [3.762, 9.311, 22.178], [5.393, 7.092, 14.874], [0.263, 9.313, 22.176], [6.536, 4.166, 14.967], [3.76, 0.276, 20.787], [9.011, 5.21, 22.604], [5.506, 5.208, 22.607], [7.265, 8.054, 20.602], [3.695, 2.926, 18.405], [0.261, 5.528, 20.785], [1.953, 0.458, 16.92], [4.084, 6.865, 16.902], [2.009, 5.209, 22.6], [3.76, 5.529, 20.784], [2.007, 2.769, 22.54], [7.26, 5.53, 20.792], [1.64, 5.125, 13.278], [3.754, 2.799, 20.59], [0.258, 4.058, 22.169], [9.345, 1.324, 18.918], [0.26, 8.049, 20.599], [8.699, 6.535, 18.966], [0.201, 2.848, 18.411], [3.757, 4.059, 22.171], [5.51, 1.394, 21.078], [7.314, 0.69, 16.868], [9.044, 3.967, 18.172], [7.262, 9.312, 22.183], [5.325, 4.221, 17.836], [2.01, 1.394, 21.071], [9.192, 0.179, 17.24], [2.014, 8.02, 22.548], [9.009, 2.77, 22.543], [0.256, 2.8, 20.586], [8.681, 7.454, 16.401], [5.359, 5.329, 16.14], [0.714, 6.18, 11.938], [0.666, 9.682, 17.662], [7.259, 2.803, 20.592], [7.261, 0.28, 20.793], [9.012, 8.021, 22.556], [2.107, 7.053, 18.804], [0.26, 1.638, 16.723], [7.259, 4.06, 22.176], [7.471, 4.99, 18.633], [0.613, 8.424, 14.936], [2.183, 7.226, 15.292], [9.016, -0.037, 22.604], [4.008, 7.95, 18.553], [9.391, 9.311, 15.543], [3.47, 4.817, 15.385], [8.615, 8.843, 17.902], [10.542, 7.012, 16.629], [3.769, 8.052, 20.597], [5.618, 6.721, 19.06], [9.012, 6.648, 21.084], [2.026, 1.56, 18.855], [3.435, 3.231, 13.341], [9.106, 6.419, 8.755], [6.509, 1.561, 14.411], [4.22, 5.683, 12.98], [2.079, 5.921, 16.974], [7.161, 6.116, 16.921], [0.3, 7.981, 18.565], [2.158, 8.769, 12.277], [1.646, 1.237, 11.464], [4.371, 9.702, 11.74], [3.72, 1.683, 16.818], [7.093, 8.093, 18.771], [7.571, 4.894, 11.174]]}, "run_times": ["melt and quench of 2 cells with the learned potential PET-MAD, 64 runs (158 atoms): 2,810 to 4,881 s each on 4 vCPUs (AMD EPYC, Intel Xeon).", "r²SCAN relaxation, 128 runs (158 atoms): 86 to 916 s each on 16 vCPUs (AMD EPYC, Intel Xeon).", "HSE06 single point, 4 runs (158 atoms): 367 to 1,049 s each on 16 vCPUs (AMD EPYC, Intel Xeon)."]}